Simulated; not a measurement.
{"formula": "La3Mg3Ir2Pd", "space_group": "P-62m", "property": "optical response and colour of a metal", "method": {"name": "r²SCAN", "program": "dft", "known_error": "In our tests on 21 metals, its reflectance near 633 nm missed the measured one by 4 percentage points in the median, but by 19 to 28 in copper, TiN and AuAl₂, and in an earlier test by 38 in VN."}, "notes": ["The spectrum is that of independent particles, without local fields or spin–orbit coupling. The free electrons' damping isn't calculated, but taken as 0.1 eV. The transitions between bands are smeared by 0.1 eV, and their lifetimes, which would smooth peaks and dips, are left out.", "A reflectance is a flat surface's at normal incidence, and the colour is that of its mirror reflection in daylight. They and ε are means over polarisations. The film is free-standing and has that mean ε, and the sunlight is AM1.5G. The sphere is far smaller than the wavelength, and a value for a range is a mean over photon energy.", "r²SCAN misplaces the f levels of La, so the transitions from or to them are unreliable.", "The lowest plasmon is taken as the first energy at which ε₁ rises through zero with an ε₂ under 2, or under 5 if that zero is sharp. The strongest peak of energy loss can lie far higher. Over 8 eV ε₁ often grazes zero, so the plasmon can be many eV wide, and another zero could have counted. Its energy hasn't been tested against measurement."], "structure": {"cell": {"a": 7.586, "c": 4.131}, "sites": [["La", "3f", 0.424, 0, 0], ["Mg", "3g", 0.762, 0, 0.5], ["Ir", "2d", "1/3", "2/3", 0.5], ["Pd", "1a", 0, 0, 0]], "relaxed_in": "r²SCAN", "starting_structure": "a calculated one from the Open Quantum Materials Database"}, "values": {"unscreened_plasma_energy_of_free_electrons_eV": 2.77, "least_unscreened_plasma_energy_over_polarisations_eV": 2.41, "polarisation_of_plasmon_and_onset": "along c", "lowest_plasmon_eV": 12.25, "interband_onset_eV": null, "reflectance_percent": {"450 nm": 53, "550 nm": 52, "633 nm": 54, "650 nm": 54}, "permittivity_at_633_nm": {"ε1": -2.1, "ε2": 17}, "interband_ε2": {"0.5 eV": 99, "0.75 eV": 59, "1 eV": 41, "1.25 eV": 31, "1.5 eV": 22, "2 eV": 17, "3 eV": 13, "5 eV": 7.0}, "plasmonic_quality_−ε1/ε2_at_633_nm": 0.12, "colour_CIELAB": {"L*": 78, "a*": 0, "b*": 0, "C*": 0}, "sunlight_absorbed_by_an_opaque_piece_percent": 40, "daylight_through_a_10_nm_film_percent": 26, "width_of_hyperbolic_range_eV": 0.0, "absorption_of_a_small_sphere_in_water_um2_per_um3": {"400 to 700 nm": 17, "700 to 1350 nm": 5.3}, "mean_interband_ε2_from_800_to_2500_nm": 46}, "ground_state": {"method": "r²SCAN", "program": "dft", "energy_above_hull_meV_per_atom": 0, "magnetic_order": "none"}, "notes_on_the_results": {"notes": ["The free electrons' plasma energy is 2.77 eV (2.4 across c and 3.4 along c). The plasmon is given for light polarised along c, where the crystal conducts best. That polarisation's ε₁ first rises through zero at 1.54 eV, but with an ε₂ of 23 that is too damped to count as a plasmon. The lowest zero that is sharp, or has little loss, is the plasmon at 12.25 eV.", "For light polarised along c, the ε₂ of the transitions between bands is already over 1 at 0.3 eV, the lowest energy that is looked at, so no onset is given. A clear window, in which it stays under 1 just above the plasmon, is looked for only where the plasmon lies under 5 eV.", "The absorption of a small sphere of it in water has no strong, clear peak between 0.5 and 5 eV, but rises to 77 μm² per μm³ by 5 eV. The sphere's plasmon needs ε₁ near −3.5 and a small ε₂.", "From 2.09 eV to 2.35 eV, ε₁ is negative for one polarisation and positive for another, and that is the widest of several such stretches. But to count as hyperbolic it has to be larger in size than ε₂ in both, and no such range is 0.05 eV wide. Within that stretch it comes nearest at 2.20 eV, where ε is −2.0 + 16i across c and 2.3 + 17i along c."]}, "run_times": {"this_property": ["r²SCAN single point with independent-particle optics (9 atoms, 396 k-points, 110 empty bands, k·p interpolation between the k-points): 71 min on 4 vCPUs (AMD EPYC)."]}}